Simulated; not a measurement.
{"formula": "Li2SnGeBr6", "space_group": "R3", "property": "relaxed structure and formation energy", "method": {"name": "r²SCAN+rVV10", "program": "dft"}, "notes": ["A learned potential took the relaxation's first steps, and DFT finished it. No distortion of lower symmetry was looked for, except any that an order of spins or orbitals brings, so the crystal may be unstable against one.", "The values with spin–orbit coupling rest on a further run, with no atom moved. All the others leave it out.", "The hull is built from a list of measured and predicted phases of these elements, in the same method. Most of those were relaxed by a learned potential and then loosely by DFT, which in a few left the potential's cell as it was.", "A label such as Li1 counts that element's sites, in the structure's order.", "Our list of phases has no other structure of this formula, so none was compared.", "The gap of a halide in r²SCAN+rVV10 is typically 25 to 35% too narrow, by our tests."], "values": {"formation_energy_eV_per_atom": -1.089, "energy_above_hull_meV_per_atom": 24, "cohesive_energy_eV_per_atom": 3.05, "band_gap_eV": 3.15, "gap_is_direct": false, "least_direct_gap_eV": 3.25, "density_g_per_cm3": 4.01, "volume_Å3_per_atom": 28.35, "magnetic_order": "none", "formation_energy_with_spin_orbit_eV_per_atom": -1.083, "band_gap_with_spin_orbit_eV": 3.07, "least_direct_gap_with_spin_orbit_eV": 3.09, "dimensions_of_bonding": 3, "is_polar": true, "nearest_neighbours_Å": {"Ge–Br": 2.59, "Li–Br": 2.61, "Sn–Br": 2.79}, "neighbours": {"Li1": "6 Br (3 at 2.68 and 3 at 2.77 Å) [LiBr₆ octahedron, angles 85 to 94°]", "Li2": "6 Br (3 at 2.61 and 3 at 2.88 Å) [LiBr₆ octahedron, uneven bonds, angles 78 to 99°]", "Sn": "6 Br (3 at 2.79 and 3 at 3.25 Å)", "Ge": "6 Br (3 at 2.59 and 3 at 3.21 Å) [GeBr₃ trigonal pyramid]", "Br1": "2 Li at 2.61 and 2.77 Å, 1 Sn at 2.79 Å and 1 Ge at 3.21 Å", "Br2": "1 Ge at 2.59 Å, 2 Li at 2.68 and 2.88 Å and 1 Sn at 3.25 Å"}, "shortest_distances_of_other_pairs_Å": {"Li–Ge": 3.48, "Li–Sn": 3.48}, "lowest_mixture_of_other_formulas": [{"formula": "LiBr", "space_group": "Fm-3m", "share_of_atoms": 0.4, "formation_energy_eV_per_atom": -1.736, "structure_is_from": "the Materials Project"}, {"formula": "GeBr2", "space_group": "P2_1/c", "share_of_atoms": 0.3, "formation_energy_eV_per_atom": -0.563, "structure_is_from": "the Materials Project"}, {"formula": "SnBr2", "space_group": "Pnma", "share_of_atoms": 0.3, "formation_energy_eV_per_atom": -0.832, "structure_is_from": "the Materials Project"}], "energy_above_that_mixture_meV_per_atom": 24}, "structure": {"cell": {"a": 7.148, "c": 19.226}, "sites": [["Li", "3a", 0, 0, 0], ["Li", "3a", 0, 0, 0.4879], ["Sn", "3a", 0, 0, 0.1811], ["Ge", "3a", 0, 0, 0.669], ["Br", "9b", 0.0108, 0.3885, 0.7563], ["Br", "9b", 0.0116, 0.599, 0.2569]], "relaxed_in": "r²SCAN+rVV10", "before_relaxation": {"source": "a calculated one from the Alexandria database", "space_group": "R3", "cell": {"a": 7.245, "c": 19.84}, "sites": [["Li", "3a", 0, 0, 0], ["Li", "3a", 0, 0, 0.4866], ["Sn", "3a", 0, 0, 0.179], ["Ge", "3a", 0, 0, 0.6687], ["Br", "9b", 0.0118, 0.3824, 0.7571], ["Br", "9b", 0.0144, 0.6104, 0.2591]]}}, "notes_on_the_results": {"notes": ["Through its 6 Br, Li1 shares a face with 1 Sn, edges with 3 Ge, and corners with 6 Li (Li–Br–Li 142 to 150°) and 3 Sn. Through its 6 Br, Li2 shares a face with 1 Ge, edges with 3 Sn, and corners with 6 Li (Li–Br–Li 142 to 150°) and 3 Ge. Through its 6 Br, Sn shares a face with 1 Li, edges with 3 Li, and corners with 3 Li and 6 Ge. Through its 6 Br, Ge shares a face with 1 Li, edges with 3 Li, and corners with 3 Li and 6 Sn.", "The formation energy is relative to bcc Li, grey Sn, diamond Ge and solid Br₂.", "No moments survive from a start with parallel spins.", "The band gap is indirect, from Γ to a point near k = (0.32, −0.3, 0.49). The least direct gap lies at a point near k = (0, 0, 0.04). Here k is in the reciprocal axes of the conventional cell."], "on_the_method": {"known_error": "On compounds with a large volume per atom in our tests, it missed measured formation enthalpies by 0.06 eV per atom and volumes by 1.7% on average. Its competing phases and elements may have used any of our builds. Put on one zero, their energies agreed within 0.13 meV per atom in nine of ten, but about one magnetic run in fifty ended in another state."}}, "run_times": {"relaxation_and_ground_state": ["The learned potential PET-MAD, first guess at the structure, which DFT may not use (10 atoms): 14 s on 4 vCPUs (AMD EPYC).", "r²SCAN+rVV10 single point, 3 runs (10 atoms): from 9 s (25 k-points) to 19 s (162 k-points) on 4 vCPUs (Intel Xeon), summing to 44 s.", "r²SCAN+rVV10 relaxation (10 atoms, 50 k-points, 9 steps): 10 s on 16 vCPUs (Intel Xeon).", "r²SCAN+rVV10 single point with band energies, 3 runs (10 atoms, 50 k-points): from 16 s (bands at 32 k-points) to 18 s (bands at 41 k-points) on 4 vCPUs (Intel Xeon), summing to 51 s.", "r²SCAN+rVV10+SOC single point with band energies (10 atoms, 25 k-points, bands at 11 k-points): 12 s on 16 vCPUs (Intel Xeon).", "Together these used 13 vCPU-minutes."]}}